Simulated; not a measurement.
{"formula": "NiCl2", "space_group": "R-3m", "property": "relaxed structure and ground state", "method": {"name": "r²SCAN", "program": "ABINIT 10.8.3", "in_general": "The crystal is relaxed with density functional theory in ABINIT, a plane-wave PAW code, using r²SCAN, a meta-GGA functional, with spin. DFT starts from a learned potential's guess (PET-MAD or PET-OMat) where that lies near the starting structure, and from the starting structure too where the guess goes far. A few collinear magnetic orders are tried wherever a moment survives, and the relaxation keeps the starting symmetry unless such an order lowers it. All this is at 0 K, for perfectly ordered crystals, without zero-point energy, spin–orbit coupling, a Hubbard U or long-range dispersion forces. ABINIT's PAW files are the JTH set, which was made with PBE."}, "structure": {"cell": {"a": 3.474, "c": 18.138}, "sites": [["Ni", "3a", 0, 0, 0], ["Cl", "6c", 0, 0, 0.2607]], "relaxed_in": "r²SCAN", "starting_structure": "a measured one from the Crystallography Open Database", "before_relaxation": {"space_group": "R-3m", "cell": {"a": 3.483, "c": 17.4}, "sites": [["Ni", "3a", 0, 0, 0], ["Cl", "6c", 0, 0, 0.2551]]}}, "values": {"volume_Å3_per_atom": 21.06, "density_g_per_cm3": 3.41, "formation_energy_eV_per_atom": -1.083, "band_gap_eV": 2.37, "least_direct_gap_eV": 2.54, "magnetic_order": "antiferromagnetic", "net_spin_moment_μB_per_formula_unit": 0.0, "largest_atomic_spin_moment_μB": 1.6}, "measured": ["Measured at an unlisted temperature: a = 3.483 Å and c = 17.400 Å (Ferrari et al., Acta Crystallographica 16, 846, 1963; COD 2310380). The relaxed volume is 3.7% larger. In the measured cell, the relaxed fractional coordinates put every atom within 0.10 Å of its measured place."], "notes_on_the_results": {"notes": ["Relaxed NiCl₂: space group R-3m, 3 atoms in the primitive cell, 21.06 Å³ per atom, 3.41 g/cm³", "Neighbours: Ni has 6 Cl at 2.40 Å [NiCl₆ octahedron]. Cl has 3 Ni at 2.40 Å. The shortest Ni–Ni distance is 3.47 Å.", "The strongest bonds, judged by their lengths, form layers, and the shortest contact between those is Cl–Cl at 3.96 Å.", "Formation energy: −1.083 eV per atom, from ferromagnetic fcc Ni (space group Fm-3m) and Cl₂ molecules.", "Magnetism: antiferromagnetic, with no net moment. Spins are parallel out to 6.02 Å, and opposed in half of the Ni–Ni pairs at 6.37 Å and in none at 6.95 Å. The spins form (001) layers 6.0 Å apart, two up and two down. The moments within atomic spheres, whose radii are about 0.4 of each atom's shortest bond and so grow with it, are Ni ±1.60, Cl ±0.17 μB.", "This is the lowest state found from nine collinear starts. On the structure relaxed from parallel spins, rougher runs with fewer k-points give the states these energies in meV per Ni, by the share of Ni–Ni pairs that are opposed: this order (none at 3.48 Å and half at 6.36 Å), −6.0; none at 3.48 Å and all at 6.36 Å, −1.8; parallel, 0; 1/3 at 3.48 Å and 1/6 at 6.36 Å, +8.1. With each relaxed and with the full k-points, this state lies 3.3 meV per Ni below parallel spins. The list leaves out further states, from +17.4 up.", "Band gap (r²SCAN): 2.37 eV, indirect. The least direct gap is 2.54 eV. That is in the zone of the magnetic cell, which is 4 times as large as the crystal's primitive cell and folds its bands."]}, "run_times": {"this_calculation": ["ABINIT, r²SCAN single point, 16 runs: from 60 s (3 atoms, 64 k-points, light settings) to 40 min (12 atoms, 100 k-points, spin-polarised) on 16 vCPUs, summing to 2.1 h.", "The learned potential PET-OMat, finite-difference Hessian to precondition DFT's relaxation, 6 runs: from 9 s (12 atoms) to 12 s (3 atoms) on 4 vCPUs (AMD EPYC), summing to 62 s.", "ABINIT, r²SCAN relaxation, 7 runs (spin-polarised): from 58 min (3 atoms, 81 k-points, 6 steps) to 3.4 h (6 atoms, 196 k-points, 3 steps) on 16 vCPUs (AMD EPYC), summing to 14 h.", "ABINIT, r²SCAN single point with band energies (12 atoms, 100 k-points, bands at 83 k-points, spin-polarised): 2.0 h on 16 vCPUs (AMD EPYC).", "Together these used 282 vCPU-hours."]}}